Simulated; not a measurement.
{"formula": "MnF2", "space_group": "P4_2/mnm", "property": "sound speeds, the Debye temperature, and rough estimates of the thermal conductivity", "method": {"name": "Christoffel's equation for sound, starting from the crystal as relaxed in PBE", "program": "dft", "run_in": "PBE", "by_quantity": ["Debye temperature, longitudinal speed of sound, transverse speed of sound: PBE, from the elastic constants"], "in_general": "The elastic constants, from strained cells in the ground state's own method, give the speeds and the Debye temperature. Cahill's model gives the conductivity of a glass, and Slack's formula a rough one for the crystal, with no scattering calculated and the anharmonicity guessed from Poisson's ratio. In our test on 51 measured crystals, with r²SCAN's elastic constants, Slack's was typically off by a factor of 2.6, either way. The ground state's own program gives the stresses. Our own scripts fit the elastic constants to them, and apply the published formulas."}, "values": {"longitudinal_sound_speed_of_a_polycrystal_in_km/s": 5.62, "shear_sound_speed_of_a_polycrystal_in_km/s": 2.67, "Debye_mean_of_the_sound_speeds_in_km/s": 2.93, "highest_sound_speed_in_any_direction_in_km/s": 6.26, "lowest_sound_speed_in_any_direction_in_km/s": 1.71, "acoustic_impedance_of_a_polycrystal_in_MRayl": 21.4, "Debye_temperature_from_the_elastic_constants_in_K": 366, "least_lattice_thermal_conductivity_at_300_K_by_Cahill's_model_in_W/(m_K)": 0.94, "lattice_thermal_conductivity_at_300_K_by_Slack's_formula_in_W/(m_K)": 2.3}, "structure": {"cell": {"a": 4.937, "c": 3.321}, "sites": [["Mn", "2a", 0, 0, 0], ["F", "4f", 0.3035, 0.3035, 0]], "relaxed_in": "PBE", "starting_structure": "a measured one from the Crystallography Open Database"}, "notes_on_the_results": {"notes": ["Sound, from the elastic constants by the DFT code's PBE: in a polycrystal 5.62 km/s lengthwise and 2.67 in shear, from a bulk modulus of 84.2 GPa, a shear modulus of 27.2 GPa and a density of 3.81 g/cm³. Its acoustic impedance is 21.4 MRayl.", "The three waves' speeds in km/s are 5.04, 4.01 and 2.59 along a; 6.26, 2.59 and 2.59 along c. Over all directions they range from 1.71 to 6.26.", "Debye temperature: 366 K, from a mean speed of 2.93 km/s, which is over the single crystal's directions and weights the slowest waves most.", "Cahill's model gives 0.94 W/(m K) at 300 K for the conductivity that its lattice would have as a glass, which is roughly the least that it could have.", "Slack's formula gives 2.3 W/(m K) at 300 K, for 6 atoms in the primitive cell and a Grüneisen parameter of 2.17, which is only guessed from Poisson's ratio, 0.35. No scattering of phonons was calculated."]}, "run_times": {"this_calculation": ["PBE relaxation in a fixed cell for the elastic constants, 2 runs (6 atoms, 216 k-points, spin-polarised, 3 steps): 23 s each on 16 vCPUs (Intel Xeon).", "PBE relaxation in a fixed cell for the elastic constants, 3 runs (6 atoms, 216 k-points, spin-polarised): from 8 s (1 step) to 16 s (4 steps) on 4 vCPUs (Intel Xeon), summing to 40 s.", "Together these used 15 vCPU-minutes."]}}